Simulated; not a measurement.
{"formula": "Co(AsF3)2(AsF6)2", "space_group": "P2_1/c", "property": "a calculation that gave no result", "of": {"calculation": "the peeling of one layer"}, "method": {"name": "the peeling of one layer, for the crystal as relaxed in r²SCAN+U+rVV10 (U = 2.3 eV on Co)", "program": "The DFT code for the ground state"}, "notes": ["Those differ slightly, which adds to the error of any difference between the runs, and can by itself fail a check.", "The remaining notes are on the crystal's structure and ground state.", "In our tests on five chlorides and bromides, the gap in r²SCAN with a U was up to 1.5 eV too narrow. We have tested no fluoride, whose gap may be several eV too narrow.", "r²SCAN+U+rVV10 can choose the wrong magnetic order, or give one to a crystal that really has none."], "caution": "The crystal's structure or ground state is in some doubt; see the notes after the results.", "structure": {"cell": {"a": 7.111, "b": 12.17, "c": 9.783, "beta": 133.21}, "sites": [["Co", "2a", 0, 0, 0], ["As", "2b", 0.5, 0, 0], ["As", "2d", 0.5, 0, 0.5], ["As", "4e", 0.0831, 0.2083, 0.5542], ["F", "4e", 0.0239, 0.1581, 0.9465], ["F", "4e", 0.0552, 0.7499, 0.3641], ["F", "4e", 0.2039, 0.0392, 0.2714], ["F", "4e", 0.2143, 0.0447, 0.7843], ["F", "4e", 0.3283, 0.5437, 0.5632], ["F", "4e", 0.3283, 0.5432, 0.0553], ["F", "4e", 0.3889, 0.2464, 0.7536], ["F", "4e", 0.4549, 0.6265, 0.4059], ["F", "4e", 0.4805, 0.6288, 0.92]], "relaxed_in": "r²SCAN+U+rVV10 (U = 2.3 eV on Co)", "starting_structure": "a calculated one from the Materials Project"}, "ground_state": {"method": "r²SCAN+U+rVV10", "program": "dft", "energy_above_hull_meV_per_atom": 0, "magnetic_order": "ferromagnetic", "kind_of_order_is_decided_in_this_method": false}, "notes_on_the_results": {"notes": ["One of the crystal's layers was to be taken out into vacuum, but its electrons with a U went into other orbitals than they fill in the crystal.", "The remaining notes are on the crystal's structure and ground state.", "The magnetic order is undecided, since the lowest states are too close to rank with confidence. The spins lie 7.1 Å or more apart and hardly couple, so they would be paramagnetic at all but the lowest temperatures."]}, "run_times": {"this_calculation": ["r²SCAN+U+rVV10 single point, 2 runs (spin-polarised): 46 s (46 atoms, 48 k-points) and 55 s (23 atoms, 16 k-points, cell with vacuum) on 16 vCPUs (AMD EPYC).", "r²SCAN+U+rVV10 relaxation in a fixed cell (23 atoms, 16 k-points, spin-polarised, cell with vacuum, 17 steps): 3.7 min on 16 vCPUs (AMD EPYC).", "r²SCAN+U+rVV10 relaxation in a fixed cell (23 atoms, 16 k-points, spin-polarised, cell with vacuum, 37 steps): 69 min on 32 vCPUs (Intel Xeon).", "Together these used 38 vCPU-hours."]}}